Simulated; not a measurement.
{"material": "amorphous Zr₀.₉Al₀.₁O₁.₉₅ on AlGaAs₂", "family": "amorphous insulators on silicon, germanium and other cubic channels", "design": {"channel": "AlGaAs2", "host": "Zr", "guest": "Al", "share": 0.1, "nitrogen": 0}, "what": "one periodic stack of amorphous Zr₀.₉Al₀.₁O₁.₉₅ and AlGaAs₂(001), with two interfaces", "formula": "Al28Ga24Zr39As40O96", "method": "A stack is periodic, with two abrupt interfaces on AlGaAs₂(001), and has no native oxide, interlayer, hydrogen or fixed charge. Both of the channel's faces end in Al and Ga. The insulator has just enough extra anions to take the electrons of the faces' cut bonds. The channel is an unstrained, ordered cell of eight atoms, and not a random alloy. The insulator was melted and quenched between the faces by the learned potential PET-MAD, with every mass set to 25 u, under restraints that keep the channel whole, its back bonds free of anions, the anions apart and the film unpolarised. Then r²SCAN relaxed it for up to about eight steps at one k-point, with the channel's inner planes held, and lined up the two sides by the potentials at their atoms. The insulator's edges are medians over 6 cells of the glass alone, which PET-MAD quenched and r²SCAN relaxed. They are from PBE0 with 1/ε∞ of exact exchange, in one snapshot of PET-MAD's zero-point and 300 K vibrations. The channel's edges are HSE06's at r²SCAN's lattice, with the valence edge raised as spin–orbit coupling raises r²SCAN's. The code is our DFT code, but for the channel's lattice and spin–orbit shift and the glass's ε∞, which are VASP's.", "check_against_measurements": {"summary": "This method failed its check, against internal photoemission from one group on 12 channels and photoemission from seven groups on silicon. Between channels, a change in the insulator's conduction edge over the channel's valence edge was 0.68 eV off (root mean square), where 0.5 was allowed and predicting no change gives 0.70. A change of insulator was 0.69 eV off for electrons, against 0.64, and 0.87 for holes, against 0.92. Without silica, both were about twice as far off as predicting no change. Against internal photoemission, the conduction edges of insulators other than silica lay 0.5 eV too low on silicon, on average, and 0.5 eV too high on germanium. Barriers for holes were 0.7 eV too high on average, and Al₂O₃'s and HfO₂'s on silicon 0.9 to 2.3 eV too high. Nine of the alloy channels weren't compared, SiGe among them. The channel's gap, which the barrier for electrons subtracts, is unchecked, as are the density, the permittivity and the bonds.", "properties": {}}, "caveats": ["The potential feels no long-range field, and it sets where the ions near the interface end up, and so the interface's dipole. Melting eight pairs again in r²SCAN moved their mean barriers by up to 0.7 eV, and the standard errors leave that out.", "A stack has a gap if r²SCAN gives it over 0.3 eV at its one k-point. The others are averaged in, and the mean is unsound if they are the majority.", "By our own rule, a cell is partly crystallised if its cations' strongest Bragg peak is over half a perfect crystal's. Glassy ones have 0.15 to 0.4 of it, and some lie between.", "The hybrid's gaps of these glasses can miss those of real films by about 2 eV either way. Silica's is 9.9 eV against a measured 8.9 (Afanas'ev and Stesmans, 2000)."], "this_stack": {"electron_barrier_ev": 1.356, "hole_barrier_ev": 2.553, "r2scan_gap_at_one_k_point_ev": 1.765}, "mean_of_all_stacks": {"electron_barrier_ev": 0.97, "hole_barrier_ev": 2.939, "percent_with_a_gap": 100.0}, "partly_crystallised": false, "strongest_bragg_peak_of_the_cations": 0.255, "mean_atom_of_the_channel_faces": {"bonds_to_insulator_anions": 1.938, "bonds_to_insulator_cations": 0.125, "bonds_along_the_face": 0.0, "share_with_under_four_bonds": 0.125}, "largest_force_left_ev_angstrom": 0.059, "quench_ps": 13.8, "structure_from_learned_potential": {"lattice_angstrom": [[11.347, 0.0, 0.0], [0.0, 11.347, 0.0], [0.0, 0.0, 30.629]], "sites_fractional": [["Al", 0.0268, 0.004, 0.4637], ["Ga", 0.222, 0.2283, 0.4661], ["Al", 0.027, 0.5385, 0.4709], ["Ga", 0.2474, 0.7421, 0.4591], ["Al", 0.5285, 0.0251, 0.4693], ["Ga", 0.7257, 0.2262, 0.4422], ["Al", 0.5, 0.5266, 0.4816], ["Ga", 0.7339, 0.738, 0.4638], ["As", 0.1207, 0.3819, 0.4226], ["As", 0.3769, 0.126, 0.4227], ["As", 0.129, 0.875, 0.4137], ["As", 0.3855, 0.6236, 0.4175], ["As", 0.6135, 0.3908, 0.4197], ["As", 0.8902, 0.1211, 0.4149], ["As", 0.6251, 0.8818, 0.4193], ["As", 0.8777, 0.6253, 0.4207], ["Al", 0.005, 0.2586, 0.3709], ["Ga", 0.256, 0.0019, 0.3713], ["Al", 0.9989, 0.7504, 0.3709], ["Ga", 0.2548, 0.5025, 0.3734], ["Al", 0.4974, 0.2538, 0.3726], ["Ga", 0.752, 0.9983, 0.3706], ["Al", 0.4998, 0.7529, 0.3718], ["Ga", 0.7506, 0.4995, 0.372], ["As", 0.1246, 0.125, 0.3242], ["As", 0.3754, 0.375, 0.3242], ["As", 0.1246, 0.625, 0.3242], ["As", 0.3754, 0.875, 0.3242], ["As", 0.6246, 0.125, 0.3242], ["As", 0.8754, 0.375, 0.3242], ["As", 0.6246, 0.625, 0.3242], ["As", 0.8754, 0.875, 0.3242], ["Al", 0.0, 0.0, 0.2779], ["Ga", 0.25, 0.25, 0.2779], ["Al", 0.0, 0.5, 0.2779], ["Ga", 0.25, 0.75, 0.2779], ["Al", 0.5, 0.0, 0.2779], ["Ga", 0.75, 0.25, 0.2779], ["Al", 0.5, 0.5, 0.2779], ["Ga", 0.75, 0.75, 0.2779], ["As", 0.1246, 0.375, 0.2315], ["As", 0.3754, 0.125, 0.2315], ["As", 0.1246, 0.875, 0.2315], ["As", 0.3754, 0.625, 0.2315], ["As", 0.6246, 0.375, 0.2315], ["As", 0.8754, 0.125, 0.2315], ["As", 0.6246, 0.875, 0.2315], ["As", 0.8754, 0.625, 0.2315], ["Al", 0.0, 0.25, 0.1852], ["Ga", 0.25, 0.0, 0.1852], ["Al", 0.0, 0.75, 0.1852], ["Ga", 0.25, 0.5, 0.1852], ["Al", 0.5, 0.25, 0.1852], ["Ga", 0.75, 0.0, 0.1852], ["Al", 0.5, 0.75, 0.1852], ["Ga", 0.75, 0.5, 0.1852], ["As", 0.1246, 0.125, 0.1389], ["As", 0.3754, 0.375, 0.1389], ["As", 0.1246, 0.625, 0.1389], ["As", 0.3754, 0.875, 0.1389], ["As", 0.6246, 0.125, 0.1389], ["As", 0.8754, 0.375, 0.1389], ["As", 0.6246, 0.625, 0.1389], ["As", 0.8754, 0.875, 0.1389], ["Al", 0.0016, 0.9943, 0.0943], ["Ga", 0.2585, 0.2482, 0.0941], ["Al", 0.0072, 0.4945, 0.0917], ["Ga", 0.2517, 0.7457, 0.0912], ["Al", 0.5038, 0.9982, 0.0936], ["Ga", 0.7507, 0.2481, 0.0902], ["Al", 0.5036, 0.4973, 0.0915], ["Ga", 0.7547, 0.7431, 0.0936], ["As", 0.1459, 0.3763, 0.0477], ["As", 0.3914, 0.1311, 0.0459], ["As", 0.1141, 0.8627, 0.0452], ["As", 0.3791, 0.6197, 0.0432], ["As", 0.6274, 0.3764, 0.0421], ["As", 0.881, 0.1139, 0.0465], ["As", 0.6267, 0.8691, 0.0505], ["As", 0.8774, 0.6154, 0.0474], ["Al", 0.0295, 0.2336, 0.009], ["Ga", 0.2216, 0.0297, 0.0219], ["Al", 0.9683, 0.7471, 0.9951], ["Ga", 0.2856, 0.4698, 0.9954], ["Al", 0.4951, 0.271, 0.9917], ["Ga", 0.7787, 0.9606, 0.0053], ["Al", 0.5222, 0.7316, 0.0019], ["Ga", 0.7386, 0.521, 0.9963], ["O", 0.7632, 0.0091, 0.6622], ["Zr", 0.8873, 0.3933, 0.5673], ["O", 0.9234, 0.271, 0.7931], ["O", 0.6021, 0.6543, 0.4857], ["O", 0.3664, 0.6753, 0.6679], ["O", 0.515, 0.9886, 0.5251], ["Zr", 0.1333, 0.3147, 0.6492], ["Zr", 0.5949, 0.4079, 0.773], ["O", 0.1037, 0.6674, 0.6636], ["O", 0.9095, 0.5903, 0.8121], ["O", 0.818, 0.7909, 0.6144], ["O", 0.3214, 0.9803, 0.5919], ["O", 0.8288, 0.5646, 0.6674], ["O", 0.4678, 0.243, 0.6511], ["Zr", 0.9724, 0.4389, 0.8256], ["O", 0.4205, 0.1104, 0.8287], ["Zr", 0.9309, 0.7104, 0.6567], ["Zr", 0.7883, 0.2019, 0.8405], ["O", 0.2842, 0.6016, 0.8598], ["O", 0.6457, 0.2475, 0.7987], ["O", 0.6682, 0.4986, 0.8192], ["Zr", 0.4077, 0.6732, 0.8124], ["Zr", 0.6636, 0.106, 0.549], ["O", 0.2835, 0.46, 0.7422], ["O", 0.2592, 0.8005, 0.9218], ["O", 0.5878, 0.0677, 0.6106], ["O", 0.794, 0.0008, 0.5664], ["O", 0.8149, 0.2046, 0.9139], ["O", 0.0719, 0.9752, 0.5722], ["O", 0.9684, 0.3994, 0.6248], ["O", 0.4332, 0.2836, 0.7597], ["O", 0.3294, 0.3169, 0.8662], ["O", 0.1139, 0.9243, 0.7877], ["O", 0.9416, 0.3369, 0.9848], ["Zr", 0.0085, 0.9374, 0.8497], ["O", 0.8934, 0.0649, 0.8381], ["Zr", 0.3781, 0.35, 0.6974], ["O", 0.2315, 0.8848, 0.6838], ["O", 0.5611, 0.1853, 0.9518], ["O", 0.0171, 0.9876, 0.9132], ["Zr", 0.6432, 0.6472, 0.5528], ["O", 0.2414, 0.2215, 0.6049], ["Zr", 0.4134, 0.8435, 0.5529], ["O", 0.757, 0.5143, 0.5757], ["Zr", 0.2995, 0.3535, 0.799], ["O", 0.5734, 0.7224, 0.8034], ["O", 0.1298, 0.6489, 0.4902], ["O", 0.5974, 0.1564, 0.7166], ["Zr", 0.0771, 0.8508, 0.7258], ["O", 0.6317, 0.1285, 0.8737], ["O", 0.6868, 0.3621, 0.646], ["O", 0.647, 0.1279, 0.4808], ["O", 0.8334, 0.2124, 0.6804], ["O", 0.1771, 0.0236, 0.8585], ["Zr", 0.3944, 0.8419, 0.7042], ["O", 0.2237, 0.2487, 0.6995], ["O", 0.0387, 0.1634, 0.6293], ["Zr", 0.855, 0.3886, 0.6839], ["Zr", 0.2734, 0.0061, 0.8031], ["Zr", 0.9366, 0.062, 0.6662], ["O", 0.1244, 0.3827, 0.7967], ["O", 0.0166, 0.0708, 0.7241], ["Zr", 0.5311, 0.108, 0.7728], ["O", 0.5942, 0.8721, 0.8824], ["O", 0.7385, 0.2691, 0.5647], ["Zr", 0.1128, 0.1514, 0.5582], ["Zr", 0.0643, 0.2285, 0.7547], ["O", 0.0634, 0.2477, 0.9065], ["Zr", 0.4653, 0.1955, 0.8856], ["Zr", 0.6599, 0.8726, 0.6381], ["Zr", 0.5894, 0.386, 0.5821], ["O", 0.5081, 0.9213, 0.6697], ["O", 0.2379, 0.271, 0.5248], ["O", 0.0189, 0.8992, 0.6548], ["Al", 0.3043, 0.4087, 0.5385], ["O", 0.7812, 0.749, 0.5237], ["Zr", 0.1431, 0.1019, 0.9164], ["O", 0.367, 0.7077, 0.7514], ["Zr", 0.6617, 0.1745, 0.6605], ["Zr", 0.6658, 0.5017, 0.883], ["Zr", 0.6854, 0.7973, 0.9336], ["Zr", 0.6725, 0.8499, 0.824], ["Zr", 0.1667, 0.8709, 0.6139], ["O", 0.5555, 0.5531, 0.6178], ["O", 0.9186, 0.7834, 0.7149], ["O", 0.3947, 0.3679, 0.968], ["O", 0.8261, 0.3736, 0.861], ["Zr", 0.3641, 0.5879, 0.6055], ["O", 0.365, 0.8487, 0.8386], ["O", 0.7708, 0.4683, 0.9403], ["O", 0.2648, 0.4543, 0.6571], ["O", 0.6435, 0.7279, 0.679], ["O", 0.1333, 0.1292, 0.9864], ["O", 0.8439, 0.8246, 0.9767], ["O", 0.5177, 0.5983, 0.8931], ["O", 0.5106, 0.2247, 0.5582], ["Al", 0.8925, 0.6979, 0.8513], ["O", 0.2159, 0.1738, 0.7856], ["O", 0.3682, 0.4541, 0.4911], ["O", 0.9878, 0.5111, 0.5277], ["O", 0.0215, 0.351, 0.7071], ["O", 0.8499, 0.8347, 0.8285], ["O", 0.4516, 0.6584, 0.5526], ["O", 0.5144, 0.471, 0.7123], ["O", 0.5021, 0.8187, 0.955], ["O", 0.2152, 0.5242, 0.566], ["O", 0.6458, 0.6569, 0.9789], ["O", 0.2591, 0.5319, 0.9402], ["Zr", 0.3852, 0.4786, 0.8943], ["O", 0.0219, 0.4874, 0.8868], ["O", 0.7339, 0.4373, 0.7298], ["Zr", 0.9023, 0.8626, 0.5538], ["O", 0.2812, 0.7529, 0.5912], ["O", 0.1395, 0.7028, 0.7482], ["Zr", 0.4081, 0.1439, 0.6006], ["O", 0.0578, 0.6716, 0.961], ["O", 0.0392, 0.7372, 0.5783], ["O", 0.5867, 0.4729, 0.5271], ["O", 0.4048, 0.4162, 0.5834], ["O", 0.3561, 0.0624, 0.9161], ["O", 0.3241, 0.8309, 0.5001], ["Zr", 0.1523, 0.6603, 0.9077], ["Al", 0.6896, 0.1241, 0.9276], ["Al", 0.102, 0.6184, 0.5472], ["O", 0.1211, 0.1042, 0.4899], ["O", 0.6484, 0.9904, 0.7898], ["O", 0.7096, 0.9836, 0.9502], ["O", 0.983, 0.2539, 0.5464], ["O", 0.5436, 0.3679, 0.891], ["O", 0.3979, 0.9783, 0.7538], ["Zr", 0.2356, 0.6064, 0.7073], ["O", 0.0284, 0.7549, 0.8708], ["O", 0.9425, 0.9139, 0.4955], ["Zr", 0.3972, 0.8868, 0.903], ["Zr", 0.643, 0.5562, 0.6759], ["Zr", 0.9215, 0.3555, 0.9222], ["O", 0.4326, 0.4825, 0.8115], ["O", 0.7647, 0.6852, 0.8882], ["O", 0.5862, 0.8096, 0.5827]]}, "structure_after_r2scan": {"lattice_angstrom": [[11.347, 0.0, 0.0], [0.0, 11.347, 0.0], [0.0, 0.0, 30.629]], "sites_fractional": [["Al", 0.018, 0.0018, 0.463], ["Ga", 0.2149, 0.2263, 0.4652], ["Al", 0.0206, 0.5386, 0.4688], ["Ga", 0.2399, 0.7428, 0.4576], ["Al", 0.5202, 0.0247, 0.4665], ["Ga", 0.7232, 0.228, 0.4425], ["Al", 0.4886, 0.5282, 0.4791], ["Ga", 0.7263, 0.7376, 0.4623], ["As", 0.1172, 0.3815, 0.422], ["As", 0.3702, 0.1271, 0.4215], ["As", 0.1241, 0.876, 0.4129], ["As", 0.379, 0.6255, 0.4164], ["As", 0.6106, 0.3906, 0.4196], ["As", 0.8857, 0.1222, 0.4148], ["As", 0.6215, 0.882, 0.4181], ["As", 0.8715, 0.6256, 0.4196], ["Al", 0.003, 0.2573, 0.3708], ["Ga", 0.2538, 0.0007, 0.3708], ["Al", 0.9964, 0.7488, 0.3707], ["Ga", 0.2519, 0.5003, 0.373], ["Al", 0.4958, 0.2521, 0.3725], ["Ga", 0.7504, 0.9981, 0.3704], ["Al", 0.4985, 0.7522, 0.3712], ["Ga", 0.7487, 0.4978, 0.3716], ["As", 0.1246, 0.125, 0.3242], ["As", 0.3754, 0.375, 0.3242], ["As", 0.1246, 0.625, 0.3242], ["As", 0.3754, 0.875, 0.3242], ["As", 0.6246, 0.125, 0.3242], ["As", 0.8754, 0.375, 0.3242], ["As", 0.6246, 0.625, 0.3242], ["As", 0.8754, 0.875, 0.3242], ["Al", 0.0, 0.0, 0.2779], ["Ga", 0.25, 0.25, 0.2779], ["Al", 0.0, 0.5, 0.2779], ["Ga", 0.25, 0.75, 0.2779], ["Al", 0.5, 0.0, 0.2779], ["Ga", 0.75, 0.25, 0.2779], ["Al", 0.5, 0.5, 0.2779], ["Ga", 0.75, 0.75, 0.2779], ["As", 0.1246, 0.375, 0.2315], ["As", 0.3754, 0.125, 0.2315], ["As", 0.1246, 0.875, 0.2315], ["As", 0.3754, 0.625, 0.2315], ["As", 0.6246, 0.375, 0.2315], ["As", 0.8754, 0.125, 0.2315], ["As", 0.6246, 0.875, 0.2315], ["As", 0.8754, 0.625, 0.2315], ["Al", 0.0, 0.25, 0.1852], ["Ga", 0.25, 0.0, 0.1852], ["Al", 0.0, 0.75, 0.1852], ["Ga", 0.25, 0.5, 0.1852], ["Al", 0.5, 0.25, 0.1852], ["Ga", 0.75, 0.0, 0.1852], ["Al", 0.5, 0.75, 0.1852], ["Ga", 0.75, 0.5, 0.1852], ["As", 0.1246, 0.125, 0.1389], ["As", 0.3754, 0.375, 0.1389], ["As", 0.1246, 0.625, 0.1389], ["As", 0.3754, 0.875, 0.1389], ["As", 0.6246, 0.125, 0.1389], ["As", 0.8754, 0.375, 0.1389], ["As", 0.6246, 0.625, 0.1389], ["As", 0.8754, 0.875, 0.1389], ["Al", 0.0003, 0.995, 0.0934], ["Ga", 0.2568, 0.2491, 0.0941], ["Al", 0.0045, 0.4963, 0.0911], ["Ga", 0.2499, 0.7471, 0.0911], ["Al", 0.5023, 0.9995, 0.0928], ["Ga", 0.7492, 0.2491, 0.0902], ["Al", 0.5024, 0.4979, 0.0908], ["Ga", 0.7531, 0.7443, 0.0933], ["As", 0.1419, 0.3749, 0.047], ["As", 0.3886, 0.1336, 0.0446], ["As", 0.1118, 0.8625, 0.0432], ["As", 0.3753, 0.6199, 0.0426], ["As", 0.6247, 0.3758, 0.0406], ["As", 0.8762, 0.1132, 0.0455], ["As", 0.6238, 0.8686, 0.0492], ["As", 0.8737, 0.6167, 0.0457], ["Al", 0.0248, 0.2323, 0.0078], ["Ga", 0.2202, 0.0301, 0.0195], ["Al", 0.9636, 0.7493, 0.9932], ["Ga", 0.2795, 0.4711, 0.9949], ["Al", 0.4892, 0.2723, 0.9902], ["Ga", 0.7734, 0.9609, 0.003], ["Al", 0.5179, 0.7314, 0.0006], ["Ga", 0.7338, 0.5216, 0.9942], ["O", 0.746, 0.0093, 0.6588], ["Zr", 0.8743, 0.3943, 0.5642], ["O", 0.9108, 0.2727, 0.7903], ["O", 0.5924, 0.6551, 0.4829], ["O", 0.3481, 0.6733, 0.6658], ["O", 0.5038, 0.9914, 0.5222], ["Zr", 0.1153, 0.3191, 0.6478], ["Zr", 0.5802, 0.4081, 0.7711], ["O", 0.0815, 0.6525, 0.6624], ["O", 0.9013, 0.5913, 0.8095], ["O", 0.8038, 0.7908, 0.6118], ["O", 0.3028, 0.9893, 0.5874], ["O", 0.8113, 0.5649, 0.6644], ["O", 0.4502, 0.2427, 0.6492], ["Zr", 0.9617, 0.4393, 0.8234], ["O", 0.4085, 0.1106, 0.8271], ["Zr", 0.9151, 0.7106, 0.6559], ["Zr", 0.7789, 0.2022, 0.8377], ["O", 0.2736, 0.5888, 0.8572], ["O", 0.6345, 0.2465, 0.7957], ["O", 0.6601, 0.4944, 0.8171], ["Zr", 0.3993, 0.6708, 0.8109], ["Zr", 0.6497, 0.1085, 0.5467], ["O", 0.2671, 0.4599, 0.7404], ["O", 0.2515, 0.7942, 0.9178], ["O", 0.5714, 0.0706, 0.6075], ["O", 0.7831, 0.0055, 0.5626], ["O", 0.8047, 0.2042, 0.9104], ["O", 0.0552, 0.978, 0.5691], ["O", 0.9516, 0.3981, 0.6224], ["O", 0.4186, 0.2827, 0.7577], ["O", 0.3227, 0.3186, 0.8645], ["O", 0.1008, 0.931, 0.7854], ["O", 0.9398, 0.3343, 0.9817], ["Zr", 0.9969, 0.9371, 0.8472], ["O", 0.8821, 0.0645, 0.8335], ["Zr", 0.3612, 0.348, 0.6959], ["O", 0.216, 0.8852, 0.6803], ["O", 0.5523, 0.1864, 0.9495], ["O", 0.0013, 0.9889, 0.9105], ["Zr", 0.6314, 0.6482, 0.5504], ["O", 0.224, 0.2281, 0.6037], ["Zr", 0.4019, 0.8481, 0.551], ["O", 0.7453, 0.5156, 0.5723], ["Zr", 0.2878, 0.3559, 0.7978], ["O", 0.5648, 0.7197, 0.8007], ["O", 0.1224, 0.649, 0.4878], ["O", 0.5795, 0.1493, 0.7139], ["Zr", 0.0625, 0.8605, 0.7237], ["O", 0.6203, 0.1277, 0.8712], ["O", 0.6699, 0.3625, 0.643], ["O", 0.6389, 0.1263, 0.4779], ["O", 0.8158, 0.2127, 0.6766], ["O", 0.1674, 0.0187, 0.8577], ["Zr", 0.3773, 0.8429, 0.703], ["O", 0.204, 0.249, 0.6984], ["O", 0.0221, 0.164, 0.6262], ["Zr", 0.8384, 0.3893, 0.6816], ["Zr", 0.2625, 0.0072, 0.8023], ["Zr", 0.9196, 0.0632, 0.6631], ["O", 0.1124, 0.3811, 0.7944], ["O", 0.0018, 0.0718, 0.7207], ["Zr", 0.5202, 0.1073, 0.7718], ["O", 0.5866, 0.87, 0.8806], ["O", 0.7266, 0.2721, 0.5606], ["Zr", 0.0999, 0.1538, 0.5569], ["Zr", 0.0535, 0.2278, 0.7526], ["O", 0.0519, 0.2453, 0.9012], ["Zr", 0.455, 0.1941, 0.8845], ["Zr", 0.6441, 0.8717, 0.6358], ["Zr", 0.5777, 0.3886, 0.5798], ["O", 0.4858, 0.9145, 0.6641], ["O", 0.2322, 0.2691, 0.5238], ["O", 0.004, 0.8996, 0.6517], ["Al", 0.2935, 0.4106, 0.5366], ["O", 0.7703, 0.7489, 0.5218], ["Zr", 0.1298, 0.1006, 0.9147], ["O", 0.3583, 0.7055, 0.7499], ["Zr", 0.6434, 0.1738, 0.6583], ["Zr", 0.657, 0.5015, 0.8808], ["Zr", 0.6788, 0.7982, 0.932], ["Zr", 0.6621, 0.8475, 0.8219], ["Zr", 0.1532, 0.8768, 0.6106], ["O", 0.5443, 0.5577, 0.6146], ["O", 0.9065, 0.7869, 0.7134], ["O", 0.3904, 0.3718, 0.9659], ["O", 0.8176, 0.374, 0.8587], ["Zr", 0.3525, 0.5916, 0.6031], ["O", 0.3582, 0.8466, 0.8368], ["O", 0.7639, 0.4674, 0.9379], ["O", 0.2488, 0.4514, 0.6553], ["O", 0.6295, 0.7294, 0.6771], ["O", 0.1282, 0.1289, 0.9841], ["O", 0.8388, 0.8257, 0.9742], ["O", 0.5062, 0.5977, 0.8882], ["O", 0.498, 0.2295, 0.5553], ["Al", 0.8833, 0.6976, 0.8492], ["O", 0.2041, 0.1734, 0.7841], ["O", 0.3566, 0.4556, 0.489], ["O", 0.9781, 0.5133, 0.525], ["O", 0.003, 0.3502, 0.705], ["O", 0.8395, 0.8343, 0.8265], ["O", 0.4379, 0.6622, 0.55], ["O", 0.4976, 0.4677, 0.7087], ["O", 0.4954, 0.8167, 0.9533], ["O", 0.2049, 0.5273, 0.5636], ["O", 0.6393, 0.6554, 0.976], ["O", 0.2492, 0.5322, 0.9399], ["Zr", 0.3771, 0.476, 0.8955], ["O", 0.0125, 0.4889, 0.8846], ["O", 0.7164, 0.4404, 0.7266], ["Zr", 0.8897, 0.8648, 0.552], ["O", 0.2697, 0.7584, 0.5894], ["O", 0.1316, 0.7147, 0.7449], ["Zr", 0.3907, 0.1518, 0.5972], ["O", 0.0465, 0.6719, 0.9575], ["O", 0.0302, 0.7414, 0.5755], ["O", 0.5732, 0.4762, 0.525], ["O", 0.3928, 0.4184, 0.5816], ["O", 0.3479, 0.06, 0.9141], ["O", 0.3177, 0.8345, 0.4973], ["Zr", 0.141, 0.6549, 0.9049], ["Al", 0.6799, 0.124, 0.9251], ["Al", 0.0908, 0.6211, 0.5451], ["O", 0.1129, 0.1032, 0.4883], ["O", 0.6355, 0.9868, 0.7871], ["O", 0.7023, 0.9842, 0.9479], ["O", 0.9737, 0.2586, 0.5423], ["O", 0.5357, 0.3682, 0.8894], ["O", 0.3837, 0.9788, 0.7516], ["Zr", 0.2191, 0.606, 0.7055], ["O", 0.0205, 0.7542, 0.8674], ["O", 0.9324, 0.9074, 0.4925], ["Zr", 0.3891, 0.8837, 0.9015], ["Zr", 0.6266, 0.5571, 0.6741], ["Zr", 0.913, 0.3548, 0.92], ["O", 0.426, 0.4824, 0.8054], ["O", 0.7553, 0.6843, 0.8858], ["O", 0.5747, 0.813, 0.5793]]}, "definitions": "The barrier for holes is the channel's valence edge less the insulator's, and that for electrons is the insulator's conduction edge less the channel's. By our own rule, the glass's valence edge passes over one filled level for every 20 anions, which in oxides usually puts it 0.2 to 0.7 eV under the highest, and with nitrogen can put it further. Its conduction edge passes over up to as many empty levels that are spread over fewer than ten atoms.", "run_times": ["r²SCAN and HSE06 on the channel's crystal in our DFT code (8 atoms): 41 s on 16 vCPUs (AMD EPYC).", "melt, quench and vibrations of the glass with PET-MAD, 6 runs (103 atoms): 2,084 to 2,220 s each on 4 vCPUs (AMD EPYC).", "r²SCAN relaxation of the glass in our DFT code, 6 runs (103 atoms): 127 to 911 s each on 16 vCPUs (AMD EPYC, Intel Xeon).", "levels of the glass in our DFT code, once with HSE06 and twice with dielectric-dependent PBE0, 6 runs (103 atoms): 203 to 425 s each on 16 vCPUs (AMD EPYC, Intel Xeon).", "melt and quench of the insulator on the channel with PET-MAD, 10 runs (227 atoms): 588 to 1,374 s each on 16 vCPUs (AMD EPYC, Intel Xeon).", "r²SCAN relaxation of the stack in our DFT code, 10 runs (227 atoms): 173 to 424 s each on 16 vCPUs (AMD EPYC, Intel Xeon)."]}